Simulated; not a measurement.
{"series": "Guests making the same hops into vacancies of amorphous Ta₄N₅, in which only the guest changes", "guest": "Hf", "host": "amorphous Ta₄N₅", "what": "One Hf atom on a site of Ta, hopping into a vacancy of that site's element beside it. A real glass needn't diffuse by vacancies, which can close up, above all when it's warm.", "method": "Plane-wave PAW DFT in our DFT code, in neutral cells at the host's own lattice, with a Gaussian smearing of 0.1 eV and no vibrational terms. r²SCAN relaxed the atoms to about 0.025 eV/Å, and ran climbing-image elastic bands to 0.06, at the one k-point (¼, ¼, ¼) and without the program's default test that a top has only one unstable direction. Its energies are single points with a search for lower electronic states, on a shifted 2×2×2 mesh, with a smooth cutoff centred on 510 eV, and are extrapolated to no smearing. PBEsol and RPBE have the same structures, scaled to the host's volume in that functional, with no relaxation or search of their own, so a very low barrier can come out negative. They start from r²SCAN's state, or for a foreign guest from V to Ni afresh, with a moment on it.", "search": "The learned potential PET-MAD-S 1.6 tried 24 random vacancies, each with up to three of its nearest like atoms. 24 stayed open at both ends of a hop with a barrier, and each took its easiest such hop. r²SCAN ran 12 of them for the host's own atom, and these are among those that it confirmed. So they aren't a fair sample of all its sites, and probably favour that atom over a guest. A guest starts from that atom's band. The potential also relaxed three bowed paths for it, and r²SCAN ran the lowest that went another way, if that was about as low. Other neighbours' hops, and the vacancy's way back round the guest, weren't tried.", "definitions": "The substitution energy is that of exchanging a host atom for the guest, with both elements as reservoirs. It and the binding count from any lower state to which the host relaxed once its atom was put back (host_settled_by_eV). A vacancy's formation energy is against its own element too. The binding is positive where the guest makes the vacancy cheaper to form. The barrier is the path's top over its start. The activation over the host's own atom is the guest's barrier, less that atom's on the same hop and less the binding. An element's reference is its crystal, relaxed in each functional: hexagonal close-packed Hf; body-centred cubic Ta. A rate is (kT/h) exp(−barrier/kT), with that prefactor assumed, for a guest that is already at the start. It ignores the hop back, and so is no rate of diffusion. Neighbours lie within 0.45 Å of the sum of the two covalent radii. Charges and volumes are Bader's, and are null where the program warned of unstable basins at or beside the guest, and for Be, whose charges proved erratic. Moments are Hirshfeld's, and in a host that is otherwise no magnet a small one on the cell alone may be an artefact. atoms_near lists those within 3.6 Å of the guest, by their x, y and z from it in Å. band is at the one k-point, and gives each image's distance of the guest from its start in Å, and its energy in eV. Of the other bands, an unfinished one was usually stopped as too high, so its top is no saddle, and one to no well ends under 0.05 eV below its top. band's_warnings are the program's own codes. estimated_change_at_a_relaxed_volume_eV comes from the pressures and the bulk modulus, and isn't included in any value.", "lab_check": "This sort of host hasn't been checked. In metallic glasses, changes between guests in the main method's mean activation over the host's own atom missed those in measured activation energies of diffusion by 105% of their size.", "known_errors": "Sites differ, and one guest's barriers in one host scatter by a median 60% of their mean. A missed path leaves a barrier too high. Twice as many bowed paths from another seed moved 48 barriers by a mean of 0.000 eV (0.0% of their mean size). Going from the one k-point to the mesh moved 1309 barriers of voids and vacancies by a mean of 0.05 eV (5% of their mean size), and a 3×3×3 mesh then moved 16 voids' barriers by a mean of 0.02 eV (1% of their mean size). VASP's r²SCAN, on the same structures, differed from 23 barriers by a mean of 0.005 eV (0.5% of their mean size). The test of a top's order left 13 voids' barriers unchanged, 12 of them in metallic glasses. Three more, in trial cells of nitrides, gave no comparison, as the repeat found a lower start. No larger cell was tried.", "the_host": {"cells": "3 periodic cells with no surface, chosen from four or five for a low energy and no strong Bragg peak, though so small a cell can be partly ordered or demixed. Learned potentials quenched them from the melt (NEP89, under 1 GPa, at about 600 K/ps), with springs to keep hot anions from pairing. The learned PET-MAD-S 1.6 annealed each briefly and kept whichever of 330 or more local disturbances, swaps of unlike atoms among them, lowered it, and r²SCAN relaxed it to about zero stress. Such a glass can still settle further, and a deposited film can be more porous, less pure or crystalline.", "atoms_in_a_cell": {"N": 65, "Ta": 52}, "in_r²SCAN_without_spin": {"density_g_cm3": 12.26, "one_cell's_rough_bulk_modulus_GPa": 240, "states_at_the_Fermi_level_per_eV_and_atom": 0.22, "mean_Bader_charges_e": {"N": -1.66, "Ta": 2.08}}}, "over_the_hops": {"on_Ta_sites": {"substitution_energy_eV": {"count": 4, "mean": {"r²SCAN": -1.19, "PBEsol": -1.07, "RPBE": -1.05}, "r²SCAN's_range": [-1.48, -0.92], "r²SCAN's_standard_error": 0.14, "methods'_agreement_beyond_0.05_eV": {"on_each_member's_sign": {"agree": 4, "disagree": 0}, "on_each_pair's_order": {"agree": 5, "disagree": 0, "too_close_to_tell": 1}}}, "binding_to_the_vacancy_eV": {"count": 4, "mean": {"r²SCAN": 0.16, "PBEsol": 0.13, "RPBE": 0.15}, "r²SCAN's_range": [0.02, 0.27], "r²SCAN's_standard_error": 0.05, "methods'_agreement_beyond_0.05_eV": {"on_each_member's_sign": {"agree": 3, "disagree": 0, "too_close_to_tell": 1}, "on_each_pair's_order": {"agree": 3, "disagree": 1, "too_close_to_tell": 2}}}, "barrier_eV": {"count": 4, "mean": {"r²SCAN": 0.71, "PBEsol": 0.78, "RPBE": 0.72}, "r²SCAN's_range": [0.09, 1.36], "r²SCAN's_standard_error": 0.31, "methods'_agreement_beyond_0.05_eV": {"on_each_member's_sign": {"agree": 4, "disagree": 0}, "on_each_pair's_order": {"agree": 6, "disagree": 0}}}, "activation_over_the_host's_own_atom_eV": {"count": 4, "mean": {"r²SCAN": -0.36, "PBEsol": -0.3, "RPBE": -0.37}, "r²SCAN's_range": [-0.82, -0.04], "r²SCAN's_standard_error": 0.19, "methods'_agreement_beyond_0.05_eV": {"on_each_member's_sign": {"agree": 3, "disagree": 0, "too_close_to_tell": 1}, "on_each_pair's_order": {"agree": 5, "disagree": 0, "too_close_to_tell": 1}}}}}, "hops": [{"hop": 1, "cell": 1, "between_sites_of": "Ta", "barrier_eV": {"r²SCAN": 1.09, "PBEsol": 1.18, "RPBE": 1.07}, "end_over_start_eV": {"r²SCAN": 0.31, "PBEsol": 0.39, "RPBE": 0.39}, "substitution_energy_eV": {"r²SCAN": -1.38, "PBEsol": -1.17, "RPBE": -1.2}, "binding_to_the_vacancy_eV": {"r²SCAN": 0.27, "PBEsol": 0.24, "RPBE": 0.23}, "activation_over_the_host's_own_atom_eV": {"r²SCAN": -0.51, "PBEsol": -0.55, "RPBE": -0.51}, "barrier_of_the_host's_own_atom_eV": {"r²SCAN": 1.34, "PBEsol": 1.49, "RPBE": 1.34}, "vacancy's_formation_energy_with_no_guest_eV": {"PBEsol": 1.95, "RPBE": 0.97}, "log10_of_the_hop's_rate_per_s": {"100 °C": {"r²SCAN": -1.8, "PBEsol": -3.1, "RPBE": -1.5, "spread": 1.6}, "400 °C": {"r²SCAN": 5.0, "PBEsol": 4.3, "RPBE": 5.1, "spread": 0.8}}, "in_r²SCAN": {"with_no_vacancy": {"distance_from_the_site_Å": 0.0, "neighbours": {"N": {"count": 6, "shortest_Å": 2.09, "mean_Å": 2.19}, "Ta": {"count": 11, "shortest_Å": 2.94, "mean_Å": 3.36}}, "charge_e": 2.3, "volume_Å³": 10.7, "moment_μB": 0.0}, "at_the_start": {"neighbours": {"N": {"count": 7, "shortest_Å": 2.04, "mean_Å": 2.32}, "Ta": {"count": 10, "shortest_Å": 3.01, "mean_Å": 3.42}}, "charge_e": 2.42, "volume_Å³": 11.0, "moment_μB": 0.0, "atoms_near": "N -1.32 1.42 -0.63; N -0.16 -1.14 1.80; N 1.61 1.31 -0.81; N 0.34 1.48 1.67; N -1.02 -1.95 -0.56; N 1.76 -1.49 -0.68; N -0.14 -0.32 -2.86; Ta 0.50 -2.90 0.62; Ta 0.07 2.94 -1.25; Ta 0.80 0.19 3.18; Ta 2.09 2.32 1.02; Ta -1.73 1.19 -2.77; Ta 1.45 1.15 -2.96; Ta -1.62 -1.86 -2.57; Ta 1.43 -1.79 -2.76; Ta 3.53 0.04 -0.66"}, "at_the_top": {"neighbours": {"N": {"count": 6, "shortest_Å": 2.0, "mean_Å": 2.28}, "Ta": {"count": 10, "shortest_Å": 3.14, "mean_Å": 3.47}}, "charge_e": 2.44, "volume_Å³": 11.4, "moment_μB": 0.0, "atoms_near": "N -0.75 1.55 -1.02; N 0.55 -1.31 1.59; N -0.32 -1.95 -0.92; N 0.87 1.46 1.40; N -1.90 -0.01 1.37; N 2.23 1.33 -1.16; Ta -1.22 -1.44 2.51; Ta 1.28 -2.87 0.20; N 2.58 -1.59 -1.07; Ta 1.56 0.13 2.84; N 0.56 -0.35 -3.27; Ta 0.69 2.93 -1.63; Ta -1.57 1.51 2.75; Ta -1.04 1.18 -3.14; Ta 2.65 2.23 0.62; N -3.09 -1.80 -0.10; N -1.78 2.84 1.30"}, "moving_most_across_the_top": "the guest", "at_the_end": {"neighbours": {"N": {"count": 7, "shortest_Å": 2.04, "mean_Å": 2.31}, "Ta": {"count": 10, "shortest_Å": 3.08, "mean_Å": 3.34}}, "charge_e": 2.4, "volume_Å³": 11.0, "moment_μB": 0.0}, "jump_Å": 2.04, "neighbours_left_behind": 10, "other_atoms_that_moved_over_1_Å": ["N 1.1"], "band": [[0.0, 0.0], [0.2, 0.31], [0.8, 1.09], [1.2, 0.91], [1.5, 0.87], [1.8, 0.55], [2.0, 0.45], [2.0, 0.35]], "moved_with_spin": false, "rise_in_the_cell's_pressure_from_start_to_top_GPa": 0.31, "estimated_change_at_a_relaxed_volume_eV": {"barrier": 0.0}}}, {"hop": 2, "cell": 1, "between_sites_of": "Ta", "barrier_eV": {"r²SCAN": 0.29, "PBEsol": 0.3, "RPBE": 0.3}, "end_over_start_eV": {"r²SCAN": -2.19, "PBEsol": -1.98, "RPBE": -1.78}, "substitution_energy_eV": {"r²SCAN": -1.0, "PBEsol": -0.9, "RPBE": -0.91}, "binding_to_the_vacancy_eV": {"r²SCAN": 0.12, "PBEsol": 0.18, "RPBE": 0.14}, "activation_over_the_host's_own_atom_eV": {"r²SCAN": -0.07, "PBEsol": -0.1, "RPBE": -0.2}, "barrier_of_the_host's_own_atom_eV": {"r²SCAN": 0.24, "PBEsol": 0.23, "RPBE": 0.36}, "vacancy's_formation_energy_with_no_guest_eV": {"r²SCAN": 3.36, "PBEsol": 3.97, "RPBE": 2.84}, "log10_of_the_hop's_rate_per_s": {"100 °C": {"r²SCAN": 8.9, "PBEsol": 8.8, "RPBE": 8.9, "spread": 0.1}, "400 °C": {"r²SCAN": 11.0, "PBEsol": 10.9, "RPBE": 10.9, "spread": 0.1}}, "in_r²SCAN": {"with_no_vacancy": {"distance_from_the_site_Å": 0.0, "neighbours": {"N": {"count": 5, "shortest_Å": 2.19, "mean_Å": 2.26}, "Ta": {"count": 11, "shortest_Å": 2.81, "mean_Å": 3.33}}, "charge_e": 1.84, "volume_Å³": 13.1, "moment_μB": 0.0}, "at_the_start": {"neighbours": {"N": {"count": 5, "shortest_Å": 2.02, "mean_Å": 2.25}, "Ta": {"count": 10, "shortest_Å": 2.91, "mean_Å": 3.39}}, "charge_e": 2.08, "volume_Å³": 12.9, "moment_μB": 0.0, "atoms_near": "N 0.71 -1.86 -0.36; N 1.55 0.16 1.46; N -2.07 -0.75 0.22; N 1.45 1.78 -0.77; N -0.87 -0.09 -2.29; Ta -2.59 1.26 0.38; Ta 0.91 1.06 -2.67; Ta -2.08 -1.61 -1.62; Ta 2.28 2.13 1.12; Ta 2.15 -2.13 -1.43; N -0.43 -1.30 3.10; Ta 0.94 0.09 3.36"}, "at_the_top": {"neighbours": {"N": {"count": 5, "shortest_Å": 1.97, "mean_Å": 2.29}, "Ta": {"count": 9, "shortest_Å": 2.98, "mean_Å": 3.41}}, "charge_e": 2.15, "volume_Å³": 13.0, "moment_μB": 0.0, "atoms_near": "N 0.65 -1.65 -0.85; N 1.67 0.43 1.16; N -2.09 -0.57 -0.18; N 1.41 1.88 -1.13; N -0.42 -0.89 2.46; N -0.92 0.17 -2.81; Ta -2.58 1.49 -0.12; Ta 0.99 0.44 3.02; Ta -2.05 -1.35 -2.07; Ta 0.86 1.28 -2.98; Ta 2.20 2.45 0.69; Ta 2.16 -1.87 -1.85; Ta 3.47 -0.34 0.77"}, "moving_most_across_the_top": "the guest", "at_the_end": {"neighbours": {"N": {"count": 5, "shortest_Å": 2.04, "mean_Å": 2.14}, "Ta": {"count": 8, "shortest_Å": 3.06, "mean_Å": 3.44}}, "charge_e": 2.4, "volume_Å³": 11.5, "moment_μB": 0.0}, "jump_Å": 2.59, "neighbours_left_behind": 9, "other_atoms_that_moved_over_1_Å": [], "band": [[0.0, 0.0], [0.5, 0.25], [1.3, -0.77], [1.6, -1.13], [1.7, -1.23], [1.5, -1.12], [1.6, -1.11], [1.7, -1.23], [2.5, -2.08], [2.7, -2.18], [2.6, -2.25]], "band's_warnings": ["neb_end_point"], "moved_with_spin": false, "rise_in_the_cell's_pressure_from_start_to_top_GPa": -0.14, "estimated_change_at_a_relaxed_volume_eV": {"barrier": 0.01}}}, {"hop": 3, "cell": 3, "between_sites_of": "Ta", "barrier_eV": {"r²SCAN": 0.09, "PBEsol": 0.12, "RPBE": 0.21}, "end_over_start_eV": {"r²SCAN": -1.07, "PBEsol": -0.89, "RPBE": -0.85}, "substitution_energy_eV": {"r²SCAN": -0.92, "PBEsol": -0.9, "RPBE": -0.82}, "binding_to_the_vacancy_eV": {"r²SCAN": 0.22, "PBEsol": 0.05, "RPBE": 0.18}, "activation_over_the_host's_own_atom_eV": {"r²SCAN": -0.82, "PBEsol": -0.61, "RPBE": -0.76}, "barrier_of_the_host's_own_atom_eV": {"r²SCAN": 0.69, "PBEsol": 0.67, "RPBE": 0.8}, "vacancy's_formation_energy_with_no_guest_eV": {"r²SCAN": 1.88, "PBEsol": 2.37, "RPBE": 1.44}, "log10_of_the_hop's_rate_per_s": {"100 °C": {"r²SCAN": 11.6, "PBEsol": 11.3, "RPBE": 10.0, "spread": 1.6}, "400 °C": {"r²SCAN": 12.5, "PBEsol": 12.2, "RPBE": 11.5, "spread": 1.0}}, "in_r²SCAN": {"with_no_vacancy": {"distance_from_the_site_Å": 0.1, "neighbours": {"N": {"count": 5, "shortest_Å": 2.07, "mean_Å": 2.15}, "Ta": {"count": 10, "shortest_Å": 2.88, "mean_Å": 3.3}}, "charge_e": 2.1, "volume_Å³": 11.4, "moment_μB": 0.0}, "at_the_start": {"neighbours": {"N": {"count": 5, "shortest_Å": 2.03, "mean_Å": 2.14}, "Ta": {"count": 9, "shortest_Å": 3.0, "mean_Å": 3.36}}, "charge_e": 2.28, "volume_Å³": 11.7, "moment_μB": 0.1, "cell's_moment_μB": 0.4}, "at_the_top": {"neighbours": {"N": {"count": 6, "shortest_Å": 2.02, "mean_Å": 2.27}, "Ta": {"count": 9, "shortest_Å": 3.09, "mean_Å": 3.39}}, "charge_e": 2.4, "volume_Å³": 11.5, "moment_μB": 0.0, "atoms_near": "N -0.56 1.31 1.43; N 0.95 0.13 -1.79; N 0.81 -0.95 1.66; N -1.25 -1.98 0.07; N -1.49 1.35 -1.26; N 2.03 1.83 0.35; Ta 0.04 0.14 3.09; Ta -0.13 -2.65 1.63; Ta -0.40 0.91 -2.99; N 2.76 -1.55 -0.85; Ta -2.99 -1.23 0.70; Ta 1.58 -1.56 -2.50; Ta 0.78 2.75 1.86; Ta -3.20 1.31 -0.20"}, "moving_most_across_the_top": "the guest", "at_the_end": {"neighbours": {"N": {"count": 6, "shortest_Å": 2.01, "mean_Å": 2.24}, "Ta": {"count": 9, "shortest_Å": 3.12, "mean_Å": 3.43}}, "charge_e": 2.44, "volume_Å³": 11.1, "moment_μB": 0.0}, "jump_Å": 1.92, "neighbours_left_behind": 6, "other_atoms_that_moved_over_1_Å": [], "band": [[0.0, 0.0], [0.4, 0.12], [0.8, -0.06], [1.2, -0.32], [1.5, -0.63], [1.7, -0.91], [1.9, -1.06]], "moved_with_spin": false, "rise_in_the_cell's_pressure_from_start_to_top_GPa": -0.61, "estimated_change_at_a_relaxed_volume_eV": {"barrier": 0.0}}}, {"hop": 4, "cell": 3, "between_sites_of": "Ta", "barrier_eV": {"r²SCAN": 1.36, "PBEsol": 1.52, "RPBE": 1.32}, "end_over_start_eV": {"r²SCAN": -0.79, "PBEsol": -0.68, "RPBE": -0.67}, "substitution_energy_eV": {"r²SCAN": -1.48, "PBEsol": -1.33, "RPBE": -1.29}, "binding_to_the_vacancy_eV": {"r²SCAN": 0.02, "PBEsol": 0.06, "RPBE": 0.05}, "activation_over_the_host's_own_atom_eV": {"r²SCAN": -0.04, "PBEsol": 0.06, "RPBE": -0.01}, "barrier_of_the_host's_own_atom_eV": {"r²SCAN": 1.38, "PBEsol": 1.4, "RPBE": 1.28}, "vacancy's_formation_energy_with_no_guest_eV": {"r²SCAN": 1.38, "PBEsol": 1.85, "RPBE": 1.02}, "log10_of_the_hop's_rate_per_s": {"100 °C": {"r²SCAN": -5.5, "PBEsol": -7.6, "RPBE": -4.9, "spread": 2.7}, "400 °C": {"r²SCAN": 2.9, "PBEsol": 1.8, "RPBE": 3.3, "spread": 1.5}}, "in_r²SCAN": {"with_no_vacancy": {"distance_from_the_site_Å": 0.1, "neighbours": {"N": {"count": 6, "shortest_Å": 2.06, "mean_Å": 2.26}, "Ta": {"count": 10, "shortest_Å": 2.95, "mean_Å": 3.29}}, "charge_e": 2.2, "volume_Å³": 11.5, "moment_μB": 0.0}, "at_the_start": {"neighbours": {"N": {"count": 6, "shortest_Å": 2.07, "mean_Å": 2.22}, "Ta": {"count": 9, "shortest_Å": 2.95, "mean_Å": 3.28}}, "charge_e": 2.28, "volume_Å³": 11.1, "moment_μB": 0.0, "atoms_near": "N 1.89 -0.25 0.81; N -2.08 -0.12 -0.57; N 1.16 1.73 -0.66; N -0.68 0.68 2.00; N -0.39 -1.78 1.46; N 0.61 -0.50 -2.20; Ta 2.61 -0.04 -1.38; Ta -2.58 1.17 1.03; Ta -1.73 -2.49 0.04; Ta 1.10 -0.08 2.89; Ta -1.50 -0.49 -2.66; N -0.06 -2.98 -1.07; Ta 2.61 1.79 0.98; Ta -1.80 -0.96 2.81"}, "at_the_top": {"neighbours": {"N": {"count": 6, "shortest_Å": 2.03, "mean_Å": 2.26}, "Ta": {"count": 7, "shortest_Å": 2.84, "mean_Å": 3.19}}, "charge_e": 2.31, "volume_Å³": 11.1, "moment_μB": 0.0, "atoms_near": "N 1.18 1.25 1.08; N -0.83 -1.62 -0.98; N -1.11 -0.49 1.70; N -0.01 0.86 -2.07; N 2.00 -0.60 -1.09; N -2.47 1.20 -0.36; Ta -2.62 -1.04 0.25; Ta 2.02 1.50 -1.32; Ta 0.53 -1.23 -2.51; N 1.18 -2.40 1.81; Ta 0.37 1.32 3.04; N 0.89 3.16 -0.69; Ta -2.16 0.90 -2.44; N -1.43 2.05 2.40; Ta 2.94 0.46 1.83; N 1.57 -0.34 3.18"}, "moving_most_across_the_top": "the guest", "at_the_end": {"neighbours": {"N": {"count": 6, "shortest_Å": 2.05, "mean_Å": 2.22}, "Ta": {"count": 9, "shortest_Å": 3.01, "mean_Å": 3.3}}, "charge_e": 2.31, "volume_Å³": 11.0, "moment_μB": 0.0}, "jump_Å": 2.62, "neighbours_left_behind": 9, "other_atoms_that_moved_over_1_Å": [], "band": [[0.0, 0.0], [0.3, 0.07], [0.7, 0.42], [1.1, 0.99], [1.5, 1.42], [2.0, 0.75], [2.5, -0.5], [2.6, -0.73]], "moved_with_spin": false, "rise_in_the_cell's_pressure_from_start_to_top_GPa": 0.63, "estimated_change_at_a_relaxed_volume_eV": {"barrier": -0.01}}}], "run_times": ["r²SCAN relaxations and elastic bands in our DFT code, for a hop into a vacancy, 4 runs (116 atoms): 47 to 61 s each on one H200.", "searches for lower electronic states, and single points in r²SCAN, PBEsol and RPBE, in our DFT code, 5 runs (116 to 117 atoms): 42 to 170 s each on one H200.", "a search for paths on the learned potential PET-MAD-S 1.6, 4 runs (116 atoms): 556 to 954 s each on 4 vCPUs (AMD EPYC).", "r²SCAN relaxations and elastic bands in our DFT code, for a hop into a vacancy, 4 runs (116 atoms): 32 to 61 s each on one H100.", "searches for lower electronic states, and single points in r²SCAN, PBEsol and RPBE, in our DFT code, 10 runs (116 to 117 atoms): 45 to 153 s each on one H100.", "r²SCAN relaxations in our DFT code, of a guest on the host's site, 4 runs (117 atoms): 208 to 304 s each on 8 vCPUs (Intel Xeon).", "r²SCAN relaxation of an element's crystal in our DFT code, 2 runs (1 to 2 atoms): 11 to 15 s each on 8 vCPUs (AMD EPYC).", "PBEsol relaxation of an element's crystal in our DFT code, 2 runs (1 to 2 atoms): 8 to 10 s each on 8 vCPUs (AMD EPYC).", "RPBE relaxation of an element's crystal in our DFT code, 2 runs (1 to 2 atoms): 9 to 11 s each on 8 vCPUs (AMD EPYC)."]}